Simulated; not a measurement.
{"formula": "LiBaIrF6", "space_group": "P312", "property": "spin–orbit splittings at the band edges", "method": {"name": "r²SCAN with spin–orbit coupling", "program": "dft", "known_error": "In our tests on 11 semiconductors with no atom heavier than tellurium, r²SCAN's split-off energies were typically 5% under the measured ones (in Carrier and Wei, arXiv:cond-mat/0403409), while its gaps are usually too narrow, and its spin splittings have had only one test against measurement (Sakano et al., arXiv:1205.3005)."}, "notes": ["The bands, and so the gap, were made self-consistent with spin–orbit coupling, with no atom moved.", "Coordinates of k are in the reciprocal axes of the conventional cell.", "The remaining notes are on the crystal's structure and ground state.", "In our tests on compounds of Rh, Ir, Pd, Pt or Au with oxygen or a halogen, the gap in r²SCAN was typically 30 to 50% narrower than HSE06's, which may itself be too wide.", "With spin–orbit coupling a gap in r²SCAN is usually too narrow, so it needn't be nearer the real one than the gap without."], "structure": {"cell": {"a": 5.339, "c": 5.643}, "sites": [["Li", "1a", 0, 0, 0], ["Ba", "1d", "1/3", "2/3", 0.5], ["Ir", "1e", "2/3", "1/3", 0], ["F", "6l", 0.3389, 0.0334, 0.8027]], "relaxed_in": "r²SCAN", "starting_structure": "a calculated one from the Alexandria database"}, "values": {"r²SCAN_gap_without_the_coupling_eV": 3.06, "r²SCAN_gap_with_the_coupling_eV": 2.7, "valence_top_at": "near k = (0.33, 0.33, 0.42)", "conduction_bottom_at": "near k = (0.33, 0.33, 0.25)", "valence_spin_splitting_meV": 82, "conduction_spin_splitting_meV": 52}, "ground_state": {"method": "r²SCAN", "program": "dft", "energy_above_hull_meV_per_atom": 72, "magnetic_order": "none"}, "notes_on_the_results": {"notes": ["Without the coupling, neither edge is a threefold level that lies clear of the other bands, so no split-off energy is given.", "Spins at the valence edge: the band's two branches lie 82 meV apart, with their spins along [0 0 1]. The edge is a valley away from the k-points at which time reversal makes them meet, so it has no linear coefficient. Of such points the band comes nearest to the edge at A, 30 meV lower, near which its branches part by 2αk, with α of 0.08 eV Å along [0 0 1] and next to nothing across it.", "Spins at the conduction edge: the band's two branches lie 52 meV apart, with their spins along [0 0 1]. The edge is a valley away from the k-points at which time reversal makes them meet, so it has no linear coefficient. Of such points the band comes nearest to the edge at L, 23 meV higher, near which its branches part by 2αk, with α of 0.07 eV Å along [0 3 1] and under 0.05 across it."]}, "run_times": {"this_property": ["r²SCAN+SOC single point with band energies (9 atoms, 81 k-points, with a search for the band edges over many further k-points): 16 s on 16 vCPUs (Intel Xeon)."]}}